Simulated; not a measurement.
{"formula": "Mg12In3Bi", "space_group": "P4/mmm", "property": "orbital make-up of the electronic states", "method": {"name": "r²SCAN, with Löwdin's projections of the states", "program": "our DFT code", "known_error": "In our tests on 61 crystals, our DFT code and VASP agreed within 0.05 eV on a centre and 1 point on a share nine times in ten, but another choice of orbitals often changes a share by 10 to 60% of itself, and typically moves a centre by 0.1 eV, or by 0.3 for an early metal's d and 0.7 for a metal's p."}, "notes": ["Our DFT code projects the states on free atoms' orbitals, made orthogonal by Löwdin's method, and our own script averages over energy, so counts and shares are approximate.", "A shell's centre is the mean energy of the middle 80% of its filled states, over all its element's atoms, and its marks are the means around their 10% and 90% points. Its count includes its share of the bonds, so a formally empty shell has one too.", "Energies are from the Fermi level, and states are counted down to −17 eV. A shell may have gaps between its marks, so its centre is a mean and needn't be a level. Weight in a distant band can pull a mark far out, and the centre too.", "Densities of states are of both spins, and are converged to about 5%, except beside narrow peaks and in dips. Those at the Fermi level are averaged over about 0.1 eV, so beside a steep edge they take in its tail.", "These states are calculated without spin–orbit coupling, which would split Bi 6p and In 5p."], "caution": "Some of these results are doubtful; see the notes after them.", "values": {"filled_shells": {"In 5s": {"electrons_per_atom": 1.7, "centre_eV": -5.62, "lower_mark_eV": -7.7, "upper_mark_eV": -2.0}, "In 5p": {"electrons_per_atom": 3.6, "centre_eV": -2.49, "lower_mark_eV": -5.2, "upper_mark_eV": -0.5}, "Bi 6s": {"electrons_per_atom": 1.9, "centre_eV": -11.5, "lower_mark_eV": -12.0, "upper_mark_eV": -7.2}, "Bi 6p": {"electrons_per_atom": 4.6, "centre_eV": -3.27, "lower_mark_eV": -5.4, "upper_mark_eV": -1.2}}, "states_at_the_fermi_level_per_eV_per_atom": 0.43, "mean_states_per_eV_per_atom_in_ranges_from_the_fermi_level": {"−1.5 to 0 eV": 0.36, "−0.3 to 0 eV": 0.38, "0 to 0.3 eV": 0.38, "0 to 1.5 eV": 0.37}, "shares_at_the_fermi_level_percent": {"In 5p": 34, "Bi 6p": 5, "In 5s": 3, "the rest": 58}, "states_at_the_fermi_level_per_eV_per_atom_of_its_element": {"In 5s": 0.063, "In 5p": 0.76, "Bi 6s": 0.024, "Bi 6p": 0.36}}, "structure": {"cell": {"a": 4.473, "c": 18.094}, "sites": [["Mg", "1a", 0, 0, 0], ["Mg", "1b", 0, 0, 0.5], ["Mg", "2g", 0, 0, 0.2459], ["Mg", "4i", 0, 0.5, 0.1233], ["Mg", "4i", 0, 0.5, 0.3672], ["In", "1c", 0.5, 0.5, 0], ["In", "2h", 0.5, 0.5, 0.2464], ["Bi", "1d", 0.5, 0.5, 0.5]], "relaxed_in": "r²SCAN", "starting_structure": "a calculated one from the Alexandria database"}, "ground_state": {"method": "r²SCAN", "program": "our DFT code", "energy_above_hull_meV_per_atom": 21, "magnetic_order": "none"}, "notes_on_the_results": {"notes": ["Within 1.5 eV of the Fermi level the density of states, per eV and atom and averaged over about 0.1 eV, is highest (0.43) at the upper end of that range. Within 1.5 eV of the Fermi level it is lowest (0.31) at +1.00 eV.", "The rest of the states lies in shells that aren't named, such as most elements' outer s, or in no orbital, as between the atoms. At the Fermi level it is so large that the named shells are a poor description. Most metals' empty p shells aren't projected on, so their neighbours' counts and shares take in part of that weight."]}, "run_times": {"this_property": ["Our DFT code, r²SCAN single point with density of states (16 atoms, 192 k-points, 900-point k-mesh for the density of states): 29 s on 16 vCPUs (AMD EPYC)."]}}